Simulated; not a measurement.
{"formula": "Ir2InGa2", "space_group": "I4/mmm", "property": "optical response and colour of a metal", "method": {"name": "r²SCAN", "program": "dft", "known_error": "In our tests on 21 metals, its reflectance near 633 nm missed the measured one by 4 percentage points in the median, but by 19 to 28 in copper, TiN and AuAl₂, and in an earlier test by 38 in VN."}, "notes": ["The spectrum is that of independent particles, without local fields or spin–orbit coupling. The free electrons' damping isn't calculated, but taken as 0.1 eV. The transitions between bands are smeared by 0.1 eV, and their lifetimes, which would smooth peaks and dips, are left out.", "A reflectance is a flat surface's at normal incidence, and the colour is that of its mirror reflection in daylight. They and ε are means over polarisations. The film is free-standing and has that mean ε, and the sunlight is AM1.5G. The sphere is far smaller than the wavelength, and a value for a range is a mean over photon energy.", "The lowest plasmon is taken as the first energy at which ε₁ rises through zero with an ε₂ under 2, or under 5 if that zero is sharp. The strongest peak of energy loss can lie far higher. Over 8 eV ε₁ often grazes zero, so the plasmon can be many eV wide, and another zero could have counted. Its energy hasn't been tested against measurement."], "structure": {"cell": {"a": 3.66, "c": 12.393}, "sites": [["Ir", "4e", 0, 0, 0.3919], ["In", "2a", 0, 0, 0], ["Ga", "4d", 0, 0.5, 0.25]], "relaxed_in": "r²SCAN", "starting_structure": "a calculated one from the Alexandria database"}, "values": {"unscreened_plasma_energy_of_free_electrons_eV": 4.14, "least_unscreened_plasma_energy_over_polarisations_eV": 2.01, "polarisation_of_plasmon_and_onset": "across c", "lowest_plasmon_eV": 16.89, "interband_onset_eV": null, "reflectance_percent": {"450 nm": 48, "550 nm": 47, "633 nm": 54, "650 nm": 56}, "permittivity_at_633_nm": {"ε1": -1.6, "ε2": 18}, "interband_ε2": {"0.5 eV": 14, "0.75 eV": 22, "1 eV": 28, "1.25 eV": 36, "1.5 eV": 30, "2 eV": 17, "3 eV": 14, "5 eV": 11}, "plasmonic_quality_−ε1/ε2_at_633_nm": 0.09, "colour_CIELAB": {"L*": 75, "a*": 3, "b*": 1, "C*": 3}, "sunlight_absorbed_by_an_opaque_piece_percent": 44, "daylight_through_a_10_nm_film_percent": 27, "width_of_hyperbolic_range_eV": 0.14, "absorption_of_a_small_sphere_in_water_um2_per_um3": {"400 to 700 nm": 14, "700 to 1350 nm": 3.9}, "mean_interband_ε2_from_800_to_2500_nm": 27}, "ground_state": {"method": "r²SCAN", "program": "dft", "energy_above_hull_meV_per_atom": 94, "magnetic_order": "none"}, "notes_on_the_results": {"notes": ["The free electrons' plasma energy is 4.14 eV (4.9 across c and 2.0 along c). The plasmon is given for light polarised across c, where the crystal conducts best. That polarisation's ε₁ first rises through zero at 0.87 eV, but with an ε₂ of 31 that is too damped to count as a plasmon. The lowest zero that is sharp, or has little loss, is the plasmon at 16.89 eV.", "Up to 8 eV, the mean ε₂ of the transitions between bands has a local peak of 37 at 1.3 eV. For light polarised across c, the ε₂ of the transitions between bands is already over 1 at 0.3 eV, the lowest energy that is looked at, so no onset is given. A clear window, in which it stays under 1 just above the plasmon, is looked for only where the plasmon lies under 5 eV.", "At 633 nm, by axis, ε is −2.6 + 16i across c and 0.20 + 23i along c.", "The absorption of a small sphere of it in water has no strong, clear peak between 0.5 and 5 eV, but rises to 43 μm² per μm³ by 5 eV. The sphere's plasmon needs ε₁ near −3.5 and a small ε₂.", "From 0.37 eV to 0.51 eV the crystal is hyperbolic: ε₁ is negative for one polarisation and positive for another, and in both larger in size than ε₂. The loss matters least at 0.40 eV, where ε is −87 + 45i across c and 12 + 6.2i along c. Its lower end is set by the positive ε₁, and just beyond it ε is 6.3 + 8.1i along c. Its upper end is set by the negative ε₁, and just beyond it ε is −36 + 38i across c."]}, "run_times": {"this_property": ["r²SCAN single point with independent-particle optics (5 atoms, 800 k-points, 400-point k-mesh for the optics, 74 bands, k·p interpolation between the k-points): 57 s on 4 vCPUs (Intel Xeon)."]}}